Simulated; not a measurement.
{"formula": "NiIrF6", "space_group": "P-31c", "property": "surface energy and band edges", "of": {"face": "(1 0 -1 2)", "termination": "2 F, with 2 F at 1.01 Å beneath it as cut"}, "method": {"name": "r²SCAN on a slab, with HSE06 for the band edges that are marked so", "program": "dft", "known_error": "Magnets with a gap are untested, and on ten faces of other crystals ionisation energies were on average 0.8 eV too low in r²SCAN and 0.4 eV off in HSE06, and up to 1.7 and 1.1 too low."}, "notes": ["The slab was started in the crystal's magnetic order, and no other was tried at the face.", "The band edges are the crystal's own, and leave out the face's states in the gap.", "The moments are sizes, for each element's outermost atoms, however deep those lie. Each is within a sphere whose radius is about 0.4 of its atom's shortest bond, so a change in that bond at the face changes the value by that alone.", "The cut isn't flat, but goes round some atoms.", "The cut breaks 9.9 Ni–F (1.99 Å) bonds per nm², for the two new faces together.", "The slab's atoms weren't shaken in DFT, so any distortion that orders the orbitals at the face may have been missed. In our tests with a U on six faces whose ions have a choice of orbitals, shaking lowered two surface energies, by 12 and 23%.", "Spin–orbit coupling is left out, which can narrow the gap, and move a band edge by tenths of an eV if that has Ir character.", "The slab is bare and stoichiometric. A learned potential (PET-OMat) chose its cut and starting positions, from which r²SCAN relaxed it, with its middle held. A reconstruction may have been missed.", "The remaining notes are on the crystal's structure and ground state.", "r²SCAN can choose the wrong magnetic order, or give one to a crystal that really has none."], "caution": "Some of these results are doubtful; see the notes after them.", "values": {"surface_energy_J_per_m2": 0.61, "ionisation_energy_eV": 7.39, "electron_affinity_eV": 6.95, "ionisation_energy_hse06_eV": 9.36, "electron_affinity_hse06_eV": 7.33, "gap_at_face_eV": 0.17, "filled_surface_states_above_valence_top_eV": 0.16, "empty_surface_states_below_conduction_bottom_eV": 0.11, "tensile_surface_stress_averaged_over_directions_N_per_m": 0.5, "outer_atoms_move_out_from_slab_middle_A": {"F": {"least": -0.06, "greatest": 0.07}}, "moment_within_spheres_of_topmost_atoms_μB": {"Ni": 1.62, "Ir": 0.52}, "their_moment_within_spheres_in_the_crystal_μB": {"Ni": 1.73, "Ir": 0.53}}, "structure": {"cell": {"a": 4.863, "c": 9.175}, "sites": [["Ni", "2c", "1/3", "2/3", 0.25], ["Ir", "2b", 0, 0, 0], ["F", "12i", 0.0058, 0.3274, 0.1247]], "relaxed_in": "r²SCAN", "starting_structure": "a calculated one from the Alexandria database", "slab": {"atoms": 96, "thickness_A": 18.6, "surface_cell": {"a": 4.86, "b": 12.45, "gamma": 90.0}}}, "ground_state": {"method": "r²SCAN", "program": "dft", "energy_above_hull_meV_per_atom": 10, "magnetic_order": "ferromagnetic"}, "notes_on_the_results": {"notes": ["Those differ slightly, which adds to the error of any difference between the runs, and can by itself fail a check.", "HSE06 changes the step in potential across the face by 0.8 eV, far more than usual, so its band edges are less sure.", "In r²SCAN+U (U = 2.4 eV on Ni) the crystal has a gap of 0.47 eV. Here it's relaxed and cut without the U, which our slabs keep only for closed shells, or for magnets with a clear gap. The slab's d or f electrons may still have settled in other orbitals than the crystal's, which isn't checked directly.", "The remaining notes are on the crystal's structure and ground state.", "The crystal lies 10 meV per atom above another structure of this formula, one built by analogy with a form of NiRhF₆, in space group R-3.", "Without a U, the gap in r²SCAN of a compound with moments on an open d shell can be several times too narrow.", "The ground state leaves out spin–orbit coupling, which is strong on Ir, and can change or remove the moments, and with them the order and any gap.", "A further run with spin–orbit coupling ended with markedly other moments than the ground state's, which may or may not be the coupling's doing."]}, "run_times": {"this_property": ["The learned potential PET-OMat, first guess at the structure, which DFT may not use (16 atoms): 10 s on 4 vCPUs (Intel Xeon).", "The learned potential PET-OMat, screening and relaxations of candidate slabs, 4 runs: from 77 s (at most 96 atoms, 1 face) to 4.1 min (at most 96 atoms, 12 faces) on 16 vCPUs, summing to 9.8 min.", "r²SCAN relaxation in a fixed cell, 10 runs (spin-polarised, cell with vacuum): from 52 s (32 atoms, 64 k-points, 4 steps) to 13 min (96 atoms, 40 k-points, 3 steps) on 16 vCPUs (Intel Xeon), summing to 40 min.", "r²SCAN single point, 16 runs (spin-polarised): from 27 s (48 atoms, 8 k-points, cell with vacuum) to 13 min (96 atoms, 60 k-points, cell with vacuum) on 16 vCPUs, summing to 56 min.", "r²SCAN single point, 2 runs (16 atoms, spin-polarised): 12 s (144 k-points) and 42 s (192 k-points) on 4 vCPUs (AMD EPYC).", "r²SCAN single point with band energies, 3 runs (bands at 22 k-points, spin-polarised, cell with vacuum): from 2.8 min (80 atoms, 24 k-points) to 13 min (96 atoms, 84 k-points) on 16 vCPUs, summing to 29 min.", "r²SCAN single point with band energies, 2 runs (16 atoms, bands at 1 k-point, spin-polarised): 7 s (48 k-points) and 13 s (144 k-points) on 4 vCPUs (AMD EPYC).", "HSE06 single point with band energies (16 atoms, 48 k-points, bands at 3 k-points, spin-polarised): 51 s on 16 vCPUs (Intel Xeon).", "HSE06 single point, 4 runs (spin-polarised, cell with vacuum): from 12 min (32 atoms, 25 k-points) to 27 min (64 atoms, 15 k-points) on 16 vCPUs (Intel Xeon), summing to 66 min.", "r²SCAN single point (48 atoms, 36 k-points, spin-polarised, cell with vacuum): 13 min on 16 vCPUs (Intel Xeon).", "r²SCAN relaxation in a fixed cell (32 atoms, 25 k-points, spin-polarised, cell with vacuum, 5 steps): 6.6 min on 16 vCPUs (Intel Xeon).", "Together these used 59 vCPU-hours.", "These runs were for 4 cuts of its faces together."]}}